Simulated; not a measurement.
{"formula": "CsBeCrSe3", "space_group": "Cmcm", "property": "magnetocrystalline anisotropy and orbital moments", "method": {"name": "r²SCAN with spin–orbit coupling, in the projected form, by second variation, without the spins' canting", "program": "dft", "known_error": "On insulators with first-row d³ or high-spin d⁵ ions in our tests, it missed the measured anisotropy by up to 0.35 meV per magnetic atom. On eight of those in the DFT code, second variation missed by up to 0.13 meV, which was half of that crystal's measured value, and gave the wrong sign for one with a tiny anisotropy. r²SCAN has no unique form for spins that can tilt. On 60 random magnets with small cells, in the DFT code but with older PAW data and coarser k-meshes, the spin–orbit part in its multicollinear form, which we trust less, differed from the projected form's by a median of 21%, and had the other sign for 6."}, "notes": ["These values belong to the calculated collinear order, which may well not be the real one, and another order would have others.", "The anisotropy is for 0 K, and includes the dipolar energy. We haven't tested the orbital moments against measurements.", "An element's sites are numbered as they come in the structure.", "The remaining notes are on the crystal's structure and ground state.", "Without a U, the gap in r²SCAN+rVV10 of a compound with moments on an open d shell can be several times too narrow.", "r²SCAN+rVV10 can choose the wrong magnetic order, or give one to a crystal that really has none."], "caution": "Some of these results are doubtful; see the notes after them.", "values": {"anisotropy_constant_MJ_per_m3": 0.024, "anisotropy_energy_meV_per_magnetic_atom": 0.022, "easy_axis": "a", "hard_axis": "c", "direction_is_clear_of_the_known_error": false, "orbital_moments_μB": {"spins along a": {"Cr": 0.001, "Se2": 0.002}, "spins along b": {"Cr": 0.006, "Se2": 0.003}}}, "structure": {"cell": {"a": 3.757, "b": 15.751, "c": 9.883}, "sites": [["Cs", "4c", 0, 0.2575, 0.25], ["Be", "4c", 0, 0.5347, 0.25], ["Cr", "4a", 0, 0, 0], ["Se", "4c", 0, 0.9501, 0.25], ["Se", "8f", 0, 0.3952, 0.5561]], "relaxed_in": "r²SCAN+rVV10", "starting_structure": "a calculated one from the Open Quantum Materials Database"}, "ground_state": {"method": "r²SCAN+rVV10", "program": "dft", "energy_above_hull_meV_per_atom": 0, "magnetic_order": "antiferromagnetic"}, "notes_on_the_results": {"notes": ["In the calculated order, spins are parallel out to 3.76 Å, and opposed in all of the Cr–Cr pairs at 4.94 Å and in all at 6.21 Å. The real crystal's pattern can be another.", "Spin–orbit coupling is added to the collinear state by second variation. In r²SCAN the spin moments within atomic spheres are Cr ±2.93, Se2 ±0.05 μB. Without spin–orbit coupling, and on a rough k-mesh, the gap is about 1.2 eV.", "The easiest direction comes out as a. Spins along b cost 0.0215 meV per magnetic atom more, and along c, the hardest, 0.0778. The barrier between the first two is K = 0.0236 MJ/m³, to within about 0.0001 from the k-points and their smearing. K is less than semilocal functionals usually miss by in an insulator, so which direction is easier isn't settled.", "In meV per magnetic atom, the energy along b less that along a is made of −0.0027 from spin–orbit coupling in second variation and +0.0242 from the dipolar fields between the atoms (without a sample's shape). Half the change in each element's spin–orbit energy is Cs +0.0057, Be +0.0000, Cr +0.0161, Se −0.0249. That splits what two elements cause together equally between them, and would add up to the first part if second order were exact.", "Orbital moments are means over a site's atoms, projected on orthogonalised (Löwdin) atomic orbitals, in second variation, and positive where parallel to the atom's spin.", "The elements' parts nearly cancel, so second variation may be far off a self-consistent result.", "The dipolar part is summed over the spin density of the run without spin–orbit coupling. It leaves out each atom's field on itself, taking an atom to be all the points that lie nearest to it. With touching spheres as the atoms, it would be +0.0228 meV per magnetic atom, in place of +0.0242.", "In its projected form, r²SCAN sees the spin density only along the direction that is being tested, so a tilt of the spins away from that direction has no exchange field. Symmetry lets the spins cant when they lie along some of these directions. The projected form leaves out the energy of that canting, which can exceed the whole anisotropy, and reverse its sign. Second variation in the multicollinear form, which includes canting but can also give an ion a false anisotropy, above all one of spin ½, would make the whole energy along b less that along a −0.233 meV per magnetic atom, in place of +0.022, and b the easiest direction.", "The finest k-mesh has 384 points, with a smearing of 0.05 eV. The directions are compared by their free energies at that smearing. The PAW data and the cutoff, of 528 eV, are the defaults of the DFT code."]}, "run_times": {"this_property": ["r²SCAN single point (12 atoms, 48 k-points, spin-polarised): 47 s on 4 vCPUs (Intel Xeon).", "NumPy and SciPy, dipolar sum over the spin density: 24 s on 4 vCPUs (Intel Xeon).", "r²SCAN single point with force-theorem magnetic anisotropy, continued from the converged state, 3 runs (12 atoms, 48 k-points, spin-polarised): from 2.0 min to 8.5 min (384-point k-mesh for the non-self-consistent bands) on 4 vCPUs (Intel Xeon), summing to 16 min.", "Together these used 70 vCPU-minutes."]}}